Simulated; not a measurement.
{"formula": "InAlO3", "space_group": "R-3", "property": "Seebeck coefficient against doping and temperature", "of": {"carriers": "electrons"}, "method": {"name": "Boltzmann equation at a constant relaxation time, on r²SCAN's bands with spin–orbit coupling", "program": "The DFT code and BoltzTraP2 26.3.1", "known_error": "In our only tests with gaps over 1 eV in r²SCAN, on three oxides and TiCoSb, whose gaps reach 2.2 eV, it fell short of all 14 measured coefficients, typically by a third."}, "notes": ["BoltzTraP2 interpolated the bands from 380 k-points that symmetry leaves distinct, and misses further points near the edges by about 3 meV.", "Each mass is that of one parabolic band with as many electrons and the same conductivity or Seebeck coefficient.", "The values without an axis are for grains of all orientations side by side.", "While one sign of carrier conducts, the coefficient depends on how the relaxation time changes with energy, and not on its length. The second set of values has scattering in proportion to the density of states, which in doped crystals missed measurements by more, nearly always falling short, and sometimes had the wrong sign.", "The highest power factor is sought among the dopings of 10¹⁷ to 10²¹ per cm³ that give the coefficient the carriers' own sign, and leave the Fermi level within 0.5 eV of the gap.", "Doping only moves the Fermi level in the static crystal's bands, which is crude at 10²¹ per cm³. Phonon drag and polarons are left out, and whether the crystal can be so doped or so heated isn't calculated.", "The remaining notes are on the crystal's structure and ground state.", "The gap in r²SCAN is typically 20 to 30% too narrow, by our tests."], "caution": "Some of these results are doubtful; see the notes after them.", "values": {"net_doping_per_cm3": [1e+18, 1e+19, 1e+20, 1e+21], "seebeck_coefficient_microvolt_per_K": {"300 K": [-342, -159, -44, null], "600 K": [-432, -240, -85, null], "900 K": [-486, -291, -121, null]}, "seebeck_coefficient_with_scattering_by_density_of_states_microvolt_per_K": {"300 K": [-292, -119, -24, null], "600 K": [-381, -192, -51, null], "900 K": [-433, -240, -78, null]}, "seebeck_coefficient_by_axis_microvolt_per_K": {"a": {"300 K": [-342, -159, -44, null], "600 K": [-432, -240, -85, null], "900 K": [-486, -291, -120, null]}, "c": {"300 K": [-342, -159, -44, null], "600 K": [-432, -240, -85, null], "900 K": [-486, -291, -121, null]}}, "conductivity_over_relaxation_time_1e18_per_ohm_m_s": {"300 K": [0.09, 0.89, 8.0, null], "600 K": [0.086, 0.86, 7.9, null], "900 K": [0.083, 0.82, 7.7, null]}, "conductivity_over_relaxation_time_by_axis_1e18_per_ohm_m_s": {"a": {"300 K": [0.085, 0.83, 7.6, null], "600 K": [0.081, 0.81, 7.4, null], "900 K": [0.078, 0.78, 7.2, null]}, "c": {"300 K": [0.1, 0.99, 9.0, null], "600 K": [0.097, 0.96, 8.9, null], "900 K": [0.093, 0.92, 8.6, null]}}, "fermi_level_above_the_conduction_band_bottom_eV": {"300 K": [-0.04, 0.04, 0.24, null], "600 K": [-0.13, 0.0, 0.23, null], "900 K": [-0.24, -0.06, 0.21, null]}, "conductivity_mass_in_electron_masses": {"300 K": [0.31, 0.32, 0.35, null], "600 K": [0.33, 0.33, 0.36, null], "900 K": [0.34, 0.34, 0.37, null]}, "seebeck_mass_in_electron_masses": {"300 K": [0.31, 0.31, 0.32, null], "600 K": [0.31, 0.31, 0.32, null], "900 K": [0.32, 0.32, 0.33, null]}, "highest_power_factor_over_relaxation_time_1e10_W_per_m_K2_s": {"300 K": 2.3, "600 K": 6.3, "900 K": 11}, "doping_at_that_power_factor_per_cm3": {"300 K": 2e+19, "600 K": 4e+19, "900 K": 8e+19}, "seebeck_coefficient_at_that_power_factor_microvolt_per_K": {"300 K": -130, "600 K": -135, "900 K": -135}, "gap_of_these_bands_eV": 3.34}, "structure": {"cell": {"a": 5.095, "c": 14.016}, "sites": [["In", "6c", 0, 0, 0.1362], ["Al", "6c", 0, 0, 0.3457], ["O", "18f", 0.0175, 0.3839, 0.9243]], "relaxed_in": "r²SCAN", "starting_structure": "a calculated one from the Open Quantum Materials Database"}, "ground_state": {"method": "r²SCAN", "program": "dft", "energy_above_hull_meV_per_atom": 60, "magnetic_order": "none"}, "notes_on_the_results": {"notes": ["The bands have a gap of 3.34 eV, against a gap of 3.34 eV without spin–orbit coupling.", "Within 0.3 eV of their bottom, the conduction bands have minima at Γ (one valley).", "A null Seebeck coefficient at one doping is where the Fermi level would lie over 0.5 eV beyond the gap, which wasn't calculated.", "The remaining notes are on the crystal's structure and ground state.", "Another structure of this formula, one from the Materials Project in space group P6_3/mmc, lies 28 meV per atom below the crystal."]}, "run_times": {"this_property": ["r²SCAN+SOC single point with band energies, 3 runs (10 atoms, 98 k-points): from 10 s (bands at 74 k-points) to 18 s (bands at 301 k-points) on 16 vCPUs (Intel Xeon), summing to 38 s.", "BoltzTraP2, band interpolation and Boltzmann transport (10 atoms, 10 bands, 380 irreducible k-points): 9 s on 4 vCPUs (Intel Xeon).", "BoltzTraP2, band interpolation and search for valleys (10 atoms, 10 bands, 380 irreducible k-points): 7 s on 4 vCPUs (Intel Xeon).", "Together these used 11 vCPU-minutes."]}}